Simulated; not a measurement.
{"formula": "SrNiPt2Ga4", "space_group": "R-3m", "property": "plasma frequency and Fermi velocity", "method": {"name": "r²SCAN", "program": "The DFT code and BoltzTraP2 26.3.1", "known_error": "In our tests on 28 metals, its plasma frequencies missed the measured ones by 13% in the median and were mostly too high, most of all in the magnets Fe and FeSn, at 1.7 and 2.6 times the measured."}, "notes": ["BoltzTraP2 interpolated the bands from 169 irreducible k-points. The sums over the Fermi surface are at 300 K, without spin–orbit coupling. The plasma frequency is Drude's, unscreened. All electrons are taken to have one mean free path λ, which isn't calculated. Correlations that make electrons heavier are left out."], "structure": {"cell": {"a": 4.23, "c": 27.765}, "sites": [["Sr", "3a", 0, 0, 0], ["Ni", "3b", 0, 0, 0.5], ["Pt", "6c", 0, 0, 0.2293], ["Ga", "6c", 0, 0, 0.1357], ["Ga", "6c", 0, 0, 0.4082]], "relaxed_in": "r²SCAN", "starting_structure": "a calculated one from the Alexandria database"}, "values": {"plasma_frequency_eV": 5.1, "rms_fermi_velocity_1e5_m_per_s": 7.62, "resistivity_times_mean_free_path_1e-16_ohm_m2": 15.7, "lowest_plasma_frequency_eV": 2.5, "highest_plasma_frequency_eV": 6.0, "resistivity_times_mean_free_path_along_best_axis_1e-16_ohm_m2": 11.6, "resistivity_times_mean_free_path_along_worst_axis_1e-16_ohm_m2": 51.9}, "ground_state": {"method": "r²SCAN", "program": "dft", "energy_above_hull_meV_per_atom": 107, "magnetic_order": "none"}, "notes_on_the_results": {"notes": ["The plasma frequency is 6.00 eV in the ab plane and 2.50 along c, with a root mean square of 5.10. On their own k-mesh, these sums have 0.31 states per eV and atom at the Fermi level.", "The resistivity times λ is 11.6 × 10⁻¹⁶ Ω m² in the ab plane and 51.9 along c, with a harmonic mean of 15.7."]}, "run_times": {"this_property": ["r²SCAN single point with band energies (8 atoms, 392 k-points, bands at 66 k-points): 18 s on 4 vCPUs (Intel Xeon).", "r²SCAN single point with band energies, 2 runs (8 atoms, 392 k-points): 8 s (bands at 169 k-points) and 12 s (bands at 320 k-points) on 16 vCPUs (AMD EPYC).", "BoltzTraP2, band interpolation and Boltzmann transport, 2 runs (8 atoms, 6 bands): 9 s (66 irreducible k-points) and 10 s (169 irreducible k-points) on 4 vCPUs (AMD EPYC).", "Together these used 7.8 vCPU-minutes."]}}